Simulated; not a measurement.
{"formula": "Ca2MgIr4Sn3", "space_group": "P-4m2", "property": "Mössbauer parameters", "of": {"nucleus": "119Sn"}, "method": {"name": "r²SCAN", "program": "dft", "known_error": "In our tests its isomer shifts missed 27 measured ones by 0.12 mm/s on average, and its splittings were typically a quarter off, and too large for tin(II)."}, "notes": ["The parameters are for atoms at rest. Velocities are for the γ ray of 23.87 keV. The splitting has the sign of eQVzz, for the excited level's tabulated quadrupole moment Q of −132 mb (Stone, IAEA, INDC(NDS)-0833, 2021). A site's number counts its element's sites in the structure's order.", "The isomer shift is against CaSnO₃ or SnO₂, from the density at the nucleus by a straight line that is fitted to the measured shifts of 27 sites. How well it ranks similar crystals hasn't been tested.", "Spin–orbit coupling is left out, which can move the gradients at and beside Ir and Sn. In our tests it moved some heavy elements' by next to nothing, and Bi's in Bi₂Se₃ by over half."], "structure": {"cell": {"a": 4.305, "c": 11.274}, "sites": [["Ca", "2g", 0, 0.5, 0.2523], ["Mg", "1a", 0, 0, 0], ["Ir", "1c", 0.5, 0.5, 0.5], ["Ir", "1d", 0, 0, 0.5], ["Ir", "2g", 0, 0.5, 0.8614], ["Sn", "1b", 0.5, 0.5, 0], ["Sn", "2g", 0, 0.5, 0.631]], "relaxed_in": "r²SCAN", "starting_structure": "a calculated one from the Alexandria database"}, "values": {"sites": {"Sn1": {"isomer_shift_mm_per_s": 1.54, "quadrupole_splitting_mm_per_s": 0.1, "Vzz_1e21_V_per_m2": -1.19, "asymmetry": 0, "Vzz_axis": "along c"}, "Sn2": {"isomer_shift_mm_per_s": 1.5, "quadrupole_splitting_mm_per_s": 0.68, "Vzz_1e21_V_per_m2": -8.19, "asymmetry": 0.01, "Vzz_axis": "along c (towards a neighbouring Ir)"}}, "mean_isomer_shift_mm_per_s": 1.51}, "ground_state": {"method": "r²SCAN", "program": "dft", "energy_above_hull_meV_per_atom": 52, "magnetic_order": "none"}, "notes_on_the_results": {"notes": ["By Löwdin's projections, Sn1's valence shell holds 1.46 s and 3.02 p electrons, of which the p orbital along the axis of Vzz holds 0.99 electrons, and the two across it 1.02 each on average; Sn2's valence shell holds 1.37 s and 2.93 p electrons, of which the p orbital along the axis of Vzz holds 1.00 electrons, and the two across it 0.96 each on average. These counts move charge from anions to cations, so they compare only between sites with like neighbours, and to about 0.03 electron. In our tests an imbalance of under 0.2 electron followed the gradient poorly. In a few test crystals an s electron was worth about +3.6 mm/s of shift, and a p electron −0.4."]}, "run_times": {"this_property": ["r²SCAN single point with electric field gradients, 2 runs (10 atoms): 17 s (968 k-points) and 27 s (1,960 k-points) on 16 vCPUs (AMD EPYC).", "r²SCAN single point (10 atoms, 384 k-points): 37 s on 4 vCPUs (AMD EPYC).", "Together these used 14 vCPU-minutes."]}}